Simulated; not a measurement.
{"property": "core-level binding energies and their shifts (XPS)", "surface": "Ir(111), with a quarter layer of O in fcc hollows (2×2)", "species": "H (hydrogen atom), adsorbed whole. It is bonded to 1 Ir of the surface.", "structure_from": "r²SCAN+rVV10 in our DFT code relaxed it, after a search with a learned potential. It's the lowest structure found in which the adsorbate stays whole, and its reactions, which may lead lower, weren't searched for. In that functional it lies at -2.93 eV from the clean slab and the free adsorbate.", "series": ["Core levels after adsorption of single atoms on Ir(111), with a quarter layer of O in fcc hollows (2×2), changing the element", "Core levels after adsorption of H on metals with adsorbed O, changing the metal, with its usual cover of O"], "slab": "The slab was cut from the bulk crystal, with 4 atomic layers. The lowest 2 are held at the bulk's places. Here its cell has 64 Ir, 4 O and H in all, on 1.02 nm², which makes 0.98 of the added species per nm².", "definition": "A binding energy is the energy that takes one electron out of that atom's core shell, with the other electrons relaxed and the nuclei held, as in the main line of an X-ray photoelectron spectrum (XPS). It counts from the Fermi level. For a shift from a gas, the clean face's work function is added. A shift is this line less the other, so that a positive one is a higher binding energy. Its initial-state part is the change in the depth of the shell's Kohn–Sham level without a hole, and its final-state part is the rest, which is negative where the hole is better screened. Satellites, multiplets and vibrations are left out.", "method": "Plane-wave PAW DFT in VASP 6.6.1, in r²SCAN, RPBE and PBEsol, all on that one structure, with a cutoff of 450 eV, real-space projectors, Gaussian smearing of 0.15 eV, a shifted 3×3 mesh, and the Coulomb kernel cut off across the vacuum. The PAW files are Ir, O and H. Each energy is the difference of two self-consistent total energies, with and without the hole (ΔSCF). The hole is spherical and has no spin, and the rest of the core is frozen. The runs have no spin. The electron goes to the Fermi level. Our own classical correction, for a charge and its mirror image with the calculated dipole, takes out the repulsion of the hole's periodic images. Charges are Bader's, from critic2, and count the hole's own. They're only a rough guide to a shift, since a hole makes its atom's basin swell, and the border between two atoms of one element moves easily. So a species' gain of Bader electrons overstates what the hole draws from the slab, most of all where its atom is bonded to the surface. A bond here is a distance within about 0.4 Å of the sum of two covalent radii.", "scale": "The calculation gives only differences, so each functional is made to match one measured line of each element, which no shift depends on: Ir 4f7/2 at 60.8 eV from the Fermi level in iridium (as given by the X-Ray Data Booklet).", "known_errors": "Our lab check was on faces of metals, clean and with atoms or small molecules. r²SCAN missed 19 measured shifts of the substrate's own top atoms by 0.07 eV on average, or 20% of their mean size (RPBE by 0.06 eV and PBEsol by 0.06 eV), and by 0.1 at most, and had the right sign in 15 of the 15 of 0.2 eV or more. It missed 34 binding energies by 0.20 eV on average, or 0.05% (RPBE by 0.26 eV and PBEsol by 0.27 eV), and by 0.7 at most. In a change of those from one species or surface to another it missed by 0.29 eV, or 23% of the changes' mean size. That met our own marks. No all-electron calculation has tested the frozen core of Ir. In tests on Al, Cu or Ru, a line moved by 0.02 eV on average and 0.07 at most with the holes twice as far apart, at the same coverage (6 holes, in PBEsol); by 0.01 eV on average and 0.02 at most with a finer k-mesh (6 holes, in PBEsol); by 0.04 eV on average and 0.14 at most with a cutoff of 600 eV and exact projectors (6 holes, in r²SCAN). At the top of a tall species the holes' distance moved one by 0.11 eV. No thicker slab of a metal was tested. No shift of a surface species from a free molecule was checked against measurements, and such a one also has the error of the face's vacuum level. The lines are for this coverage, and include the field of the species in the other cells. In three PBEsol tests outside metals, a quarter of the coverage moved a line by 0.14 to 0.37 eV, or 14 to 27% of the species' change to the vacuum level. A line also depends on its structure: bonds 0.02 Å shorter moved one molecule's Hf 4f by 0.22 eV.", "substrate": {"about": "Its own lines are of a hole in a supercell of 64 atoms of the bulk crystal, at the slab's calculated lattice. The scales' crystals have lattices of their own, so even a pure metal's line can differ a little from the one that sets its scale.", "binding_energy_eV": {"Ir 4f7/2": {"r²SCAN": 60.81, "RPBE": 60.81, "PBEsol": 60.81}}, "clean_face's_work_function_eV": {"r²SCAN": 5.71, "RPBE": 5.47, "PBEsol": 5.73}, "work_function_with_the_species_in_r²SCAN_eV": 5.77}, "lines": [{"line": "Ir 4f7/2", "atom": "Ir1", "which_is": "surface Ir bonded to H and 9 Ir", "atoms_like_it_with_itself": 1, "bond_lengths_ang": {"H": [1.59], "Ir": "2.72 to 2.72"}, "height_over_the_clean_face's_outermost_heavy_atom_ang": -1.2, "binding_energy_eV": {"r²SCAN": 60.4, "RPBE": 60.41, "PBEsol": 60.39}, "shifts": [{"from": "the substrate's own line", "eV": {"r²SCAN": -0.41, "RPBE": -0.4, "PBEsol": -0.42}, "initial-state_part_in_r²SCAN_eV": -0.61, "final-state_part_in_r²SCAN_eV": 0.2}], "in_r²SCAN": {"bader_charge_without_and_with_the_hole_e": [-0.02, -0.21], "correction_for_the_hole's_images_already_included_eV": 0.0}}], "agreement_of_the_functionals": {"shifts_whose_sign_they_agree_on": 1, "shifts_whose_sign_they_disagree_on": 0, "their_mean_span": "0.02 eV, or 5% of the shifts' mean size"}, "clean_face's_top_atoms'_binding_energies_in_r²SCAN_eV": ["Ir bonded to O and 9 Ir, 1.2 Å deep: 60.71", "Ir bonded to 9 Ir, 1.3 Å deep: 60.08", "Ir bonded to 12 Ir, 3.4 Å deep: 60.88"], "structure": {"about": "In Å, with z along the outward normal. The atoms with lines are numbered, and the rest of the species and the slab's nearest atoms follow.", "cell_ang": [[10.844, 0.0, 0.0], [-5.422, 9.391, 0.0], [0.0, 0.0, 19.0]], "atoms": ["Ir1 0.00 0.00 0.00", "H -0.01 0.01 1.59", "Ir 0.00 -1.56 -2.23", "Ir -1.35 0.78 -2.23", "Ir 1.35 0.78 -2.23", "Ir -1.42 -2.32 0.01", "Ir -2.72 -0.07 0.01", "Ir 1.42 -2.32 0.01", "Ir -1.30 2.39 0.01", "Ir 2.72 -0.07 0.01", "Ir 1.29 2.39 0.01", "O 0.00 -3.13 1.20", "O -2.72 1.57 1.20", "O 2.71 1.57 1.20"]}, "run_times": ["the ground state of a slab in VASP, in PBEsol and then RPBE and then r²SCAN (69 atoms): 1,871 s on 16 vCPUs (AMD EPYC).", "a core hole of a slab in VASP, in PBEsol and then RPBE and then r²SCAN (69 atoms): 2,116 s on 16 vCPUs (Intel Xeon)."]}